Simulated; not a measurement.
{"formula": "Sc3Ni3Zn", "space_group": "Cmcm", "property": "Bader charges", "method": {"name": "r²SCAN, with Bader's analysis of the density", "program": "our DFT code", "known_error": "In our tests on over 100 crystals, our DFT code's and VASP's mean charges of an element differed by 0.01 e in the median, and by about 0.3 e at most, in perchlorates, where our DFT code's match a calculation with all the electrons."}, "notes": ["Sites are numbered by element in the order of the structure's list, and are given only where an element's atoms differ by 0.05 e or more.", "A Bader charge is not an oxidation state: in a salt it's usually smaller, and in an alloy it also counts how the atoms share the space.", "Our own script averages the atoms' charges, and gives any maximum of the density on a bond between two like atoms of a non-metal or metalloid to those atoms.", "Electrons between the atoms, as in an electride, count as an atom's unless the density has a maximum there."], "values": {"mean_charges_e": {"Sc": 1.48, "Ni": -1.33, "Zn": -0.44}, "charges_of_unlike_sites_e": {"Ni1": -1.62, "Ni2": -1.19}, "mean_basin_volumes_Å3": {"Sc": 11.7, "Ni": 19.8, "Zn": 17.1}}, "structure": {"cell": {"a": 4.033, "b": 9.132, "c": 12.127}, "sites": [["Sc", "4c", 0, 0.0191, 0.25], ["Sc", "8f", 0, 0.301, 0.1047], ["Ni", "4c", 0, 0.7347, 0.25], ["Ni", "8f", 0, 0.4102, 0.592], ["Zn", "4a", 0, 0, 0]], "relaxed_in": "r²SCAN", "starting_structure": "a calculated one from the Alexandria database"}, "ground_state": {"method": "r²SCAN", "program": "our DFT code", "energy_above_hull_meV_per_atom": 23, "magnetic_order": "none"}, "run_times": {"this_property": ["Our DFT code, r²SCAN single point with Bader charges (14 atoms, 384 k-points): 21 s on 16 vCPUs (AMD EPYC)."]}}